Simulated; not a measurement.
{"formula": "Ba2(O2)F2", "space_group": "C2/m", "property": "surface energy and band edges", "of": {"face": "(1 1 -1)", "termination": "F, with O at 0.52 Å beneath it as cut"}, "method": {"name": "r²SCAN on a slab", "program": "dft"}, "notes": ["The cut breaks 6.1 Ba–F (2.69 Å) and 6.1 Ba–O (2.75 Å) bonds per nm², for the two new faces together.", "The slab is bare and stoichiometric. A learned potential (PET-OMat) chose its cut and starting positions, from which r²SCAN relaxed it.", "The remaining notes are on the crystal's structure and ground state.", "The gap in r²SCAN is typically 20 to 30% too narrow, by our tests."], "caution": "Some of these results are doubtful; see the notes after them.", "values": {"surface_energy_J_per_m2": null, "ionisation_energy_eV": null, "electron_affinity_eV": null}, "structure": {"cell": {"a": 6.903, "b": 4.712, "c": 6.966, "beta": 93.76}, "sites": [["Ba", "4i", 0.1976, 0, 0.7599], ["O", "4g", 0, 0.342, 0], ["F", "4i", 0.1824, 0, 0.3742]], "relaxed_in": "r²SCAN", "starting_structure": "a calculated one from the Open Quantum Materials Database", "slab": {"atoms": 30, "thickness_A": 17.2, "surface_cell": {"a": 4.18, "b": 7.93, "gamma": 81.7}}}, "ground_state": {"method": "r²SCAN", "program": "dft", "energy_above_hull_meV_per_atom": 43, "magnetic_order": "none"}, "notes_on_the_results": {"notes": ["More than 3.5 Å below the face, neighbouring atoms move 1.3 Å against each other as the slab relaxes, so it may no longer be a piece of this crystal. So its figures are unreliable, and none is given as a value.", "The remaining notes are on the crystal's structure and ground state.", "Another structure of this formula, one from OQMD in space group C2/m too but with its atoms arranged differently, lies 25 meV per atom below the crystal."], "on_the_method": {"known_error": "None applies, since it gives no value."}}, "run_times": {"this_property": ["The learned potential PET-OMat, first guess at the structure, which DFT may not use (6 atoms): 14 s on 4 vCPUs (AMD EPYC).", "The learned potential PET-OMat, screening and relaxations of candidate slabs, 3 runs (at most 128 atoms): from 51 s (1 face) to 3.0 min (13 faces) on 16 vCPUs (AMD EPYC), summing to 5.1 min.", "r²SCAN relaxation in a fixed cell (12 atoms, 16 k-points, cell with vacuum, 4 steps): 16 s on 4 vCPUs (AMD EPYC).", "r²SCAN relaxation in a fixed cell, 4 runs (cell with vacuum): from 9 s (18 atoms, 16 k-points, 2 steps) to 29 s (30 atoms, 12 k-points, 12 steps) on 16 vCPUs (AMD EPYC), summing to 81 s.", "r²SCAN single point, 7 runs: from 7 s (6 atoms, 100 k-points) to 18 s (24 atoms, 6 k-points, cell with vacuum) on 4 vCPUs (AMD EPYC), summing to 81 s.", "r²SCAN single point, 3 runs (15 k-points, cell with vacuum): from 10 s (24 atoms) to 15 s (36 atoms) on 16 vCPUs (AMD EPYC), summing to 38 s.", "r²SCAN single point with band energies, 2 runs (cell with vacuum): 12 s (18 atoms, 25 k-points, bands at 34 k-points) and 38 s (36 atoms, 15 k-points, bands at 35 k-points) on 16 vCPUs (AMD EPYC).", "r²SCAN single point with band energies, 2 runs (6 atoms, bands at 1 k-point): 6 s (48 k-points) and 6 s (64 k-points) on 4 vCPUs (AMD EPYC).", "HSE06 single point with band energies (6 atoms, 48 k-points, bands at 3 k-points): 8 s on 16 vCPUs (AMD EPYC).", "HSE06 single point, 2 runs (cell with vacuum): 11 s (12 atoms, 9 k-points) and 24 s (24 atoms, 6 k-points) on 16 vCPUs (AMD EPYC).", "Together these used 2.4 vCPU-hours.", "These runs were for 3 cuts of its faces together."]}}